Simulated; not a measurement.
{"formula": "Na2SiH6", "space_group": "Fm-3m", "property": "Bader charges", "method": {"name": "r²SCAN, with Bader's analysis of the density", "program": "our DFT code", "known_error": "In our tests on over 100 crystals, our DFT code's and VASP's mean charges of an element differed by 0.01 e in the median, and by about 0.3 e at most, in perchlorates, where our DFT code's match a calculation with all the electrons."}, "notes": ["A Bader charge is not an oxidation state: in a salt it's usually smaller, and in an alloy it also counts how the atoms share the space.", "Our own script averages the atoms' charges, and gives any maximum of the density on a bond between two like atoms of a non-metal or metalloid to those atoms.", "The remaining notes are on the crystal's structure and ground state.", "The gap in r²SCAN is typically 20 to 30% too narrow, by our tests."], "values": {"mean_charges_e": {"Na": 0.89, "Si": 2.83, "H": -0.77}, "mean_basin_volumes_Å3": {"Na": 8.9, "Si": 4.3, "H": 11.0}}, "structure": {"cell": {"a": 7.059}, "sites": [["Na", "8c", 0.25, 0.25, 0.25], ["Si", "4a", 0, 0, 0], ["H", "24e", 0.2266, 0, 0]], "relaxed_in": "r²SCAN", "starting_structure": "a calculated one, made by putting other elements into a structure from the Materials Project or the Crystallography Open Database and relaxing it with the learned potential PET-OMat"}, "ground_state": {"method": "r²SCAN", "program": "our DFT code", "energy_above_hull_meV_per_atom": 0, "magnetic_order": "none"}, "run_times": {"this_property": ["Our DFT code, r²SCAN single point with Bader charges (9 atoms, 432 k-points): 6 s on 4 vCPUs (Intel Xeon)."]}}